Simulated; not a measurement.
{"formula": "CuGaHfSe3", "space_group": "Cmcm", "property": "relaxed structure and formation energy", "method": {"name": "r²SCAN", "program": "dft", "known_error": "On compounds other than oxides and halides in our tests, it missed measured formation enthalpies by 0.06 eV per atom and volumes by 1.6% on average. Its competing phases and elements may have used one too. Put on one zero, their energies agreed within 0.13 meV per atom in nine of ten, but about one magnetic run in fifty ended in another state."}, "notes": ["A learned potential took the relaxation's first steps, and DFT finished it. No distortion of lower symmetry was looked for, except any that an order of spins or orbitals brings, so the crystal may be unstable against one.", "The values with spin–orbit coupling rest on a further run, with no atom moved. All the others leave it out.", "The hull is built from a list of measured and predicted phases of these elements, in the same method. Most of those were relaxed by a learned potential and then loosely by DFT, which in a few left the potential's cell as it was.", "In our tests the cohesive energies of 22 transition metals missed by 0.4 eV per atom on average, and a compound carries its elements' errors in proportion.", "A label such as Se1 counts that element's sites, in the structure's order.", "Our list of phases has no other structure of this formula, so none was compared.", "r²SCAN puts Cu's and Ag's filled d levels too high, so such a compound's gap is typically 0.6 to 1.1 eV too narrow, and can close."], "structure": {"cell": {"a": 3.813, "b": 13.727, "c": 10.059}, "sites": [["Ga", "4c", 0, 0.2505, 0.25], ["Cu", "4c", 0, 0.5354, 0.25], ["Hf", "4a", 0, 0, 0], ["Se", "4c", 0, 0.9245, 0.25], ["Se", "8f", 0, 0.3669, 0.5531]], "relaxed_in": "r²SCAN", "before_relaxation": {"source": "a guess, made by putting other elements into a known structure and scaling its cell", "space_group": "Cmcm", "cell": {"a": 3.732, "b": 14.44, "c": 9.828}, "sites": [["Ga", "4c", 0, 0.2481, 0.25], ["Cu", "4c", 0, 0.5355, 0.25], ["Hf", "4a", 0, 0, 0], ["Se", "4c", 0, 0.9334, 0.25], ["Se", "8f", 0, 0.3765, 0.5488]]}}, "values": {"formation_energy_eV_per_atom": -0.851, "energy_above_hull_meV_per_atom": 157, "cohesive_energy_eV_per_atom": 4.3, "band_gap_eV": 0.8, "gap_is_direct": true, "least_direct_gap_eV": 0.8, "density_g_per_cm3": 6.92, "volume_Å3_per_atom": 21.94, "magnetic_order": "none", "formation_energy_with_spin_orbit_eV_per_atom": -0.848, "band_gap_with_spin_orbit_eV": 0.76, "least_direct_gap_with_spin_orbit_eV": 0.76, "dimensions_of_bonding": 3, "is_polar": false, "nearest_neighbours_Å": {"Cu–Se": 2.39, "Hf–Se": 2.69, "Ga–Se": 3.06}, "neighbours": {"Ga": "8 Se (2 at 3.06, 4 at 3.19 and 2 at 3.44 Å)", "Cu": "4 Se (2 at 2.39 and 2 at 2.44 Å) and 4 Hf at 3.19 Å [CuSe₄ tetrahedron, angles 103 to 112°]", "Hf": "6 Se (4 at 2.69 and 2 at 2.72 Å) and 4 Cu at 3.19 Å [HfSe₆ octahedron, angles 86 to 94°]", "Se1": "2 Cu at 2.44 Å (103° apart), 2 Hf at 2.72 Å and 2 Ga at 3.06 Å", "Se2": "1 Cu at 2.39 Å, 2 Hf at 2.69 Å and 3 Ga (2 at 3.19 and 1 at 3.44 Å)"}, "shortest_distances_of_other_pairs_Å": {"Ga–Cu": 3.52, "Ga–Ga": 3.81, "Cu–Cu": 3.81, "Hf–Hf": 3.81}, "lowest_mixture_of_other_formulas": [{"formula": "HfSe2", "space_group": "P-3m1", "share_of_atoms": 0.5, "formation_energy_eV_per_atom": -1.554, "structure_is_from": "the Materials Project"}, {"formula": "GaSe", "space_group": "P6_3/mmc", "share_of_atoms": 0.333, "formation_energy_eV_per_atom": -0.693, "structure_is_from": "the Materials Project"}, {"formula": "Cu", "share_of_atoms": 0.167}], "energy_above_that_mixture_meV_per_atom": 157}, "notes_on_the_results": {"notes": ["Through its 8 Se, Ga shares faces with 2 Ga, edges with 4 Ga, 3 Cu and 6 Hf, and corners with 4 Cu and 4 Hf. Through its 4 Se, Cu shares edges with 3 Ga and 4 Hf, and corners with 4 Ga and 2 Cu (Cu–Se–Cu 103°). Through its 6 Se, Hf shares edges with 6 Ga, 4 Cu and 2 Hf, and corners with 4 Ga and 2 Hf (Hf–Se–Hf 135°).", "The formation energy is relative to fcc Cu, α-Ga, hcp Hf and trigonal Se.", "No moments survive from a start with parallel spins.", "The band gap is direct, at the zone-boundary point k = (0, 1, 0). Here k is in the reciprocal axes of the conventional cell."]}, "run_times": {"relaxation_and_ground_state": ["The learned potential PET-MAD, first guess at the structure, which DFT may not use (12 atoms): 12 s on 4 vCPUs (AMD EPYC).", "r²SCAN single point, 3 runs (12 atoms): from 17 s (81 k-points) to 24 s (192 k-points) on 4 vCPUs (AMD EPYC), summing to 60 s.", "r²SCAN relaxation, 2 runs (12 atoms): 12 s (160 k-points, 2 steps) and 15 s (96 k-points, 6 steps) on 16 vCPUs (AMD EPYC).", "r²SCAN single point with band energies (12 atoms, 96 k-points, bands at 99 k-points): 14 s on 16 vCPUs (AMD EPYC).", "r²SCAN single point with band energies (12 atoms, 96 k-points, bands at 18 k-points): 21 s on 4 vCPUs (AMD EPYC).", "r²SCAN+SOC single point with band energies (12 atoms, 81 k-points, bands at 9 k-points): 17 s on 16 vCPUs (AMD EPYC).", "Together these used 22 vCPU-minutes."]}}